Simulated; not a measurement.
{"formula": "ZrRuGa2", "space_group": "P2_1/m", "property": "orbital make-up of the electronic states", "method": {"name": "r²SCAN, with Löwdin's projections of the states", "program": "our DFT code", "known_error": "In our tests on 61 crystals, our DFT code and VASP agreed within 0.05 eV on a centre and 1 point on a share nine times in ten, but another choice of orbitals often changes a share by 10 to 60% of itself, and typically moves a centre by 0.1 eV, or by 0.3 for an early metal's d and 0.7 for a metal's p."}, "notes": ["Our DFT code projects the states on free atoms' orbitals, made orthogonal by Löwdin's method, and our own script averages over energy, so counts and shares are approximate.", "A shell's centre is the mean energy of the middle 80% of its filled states, over all its element's atoms, and its marks are the means around their 10% and 90% points. Its count includes its share of the bonds, so a formally empty shell has one too.", "Energies are from the Fermi level, and states are counted down to −12 eV, or −17 for Zr 4d, Ga 4s and Ga 4p. A shell may have gaps between its marks, so its centre is a mean and needn't be a level. Weight in a distant band can pull a mark far out, and the centre too.", "Densities of states are of both spins, and are converged to about 5%, except beside narrow peaks and in dips. Those at the Fermi level are averaged over about 0.1 eV, so beside a steep edge they take in its tail.", "The rest of the states lies in shells that aren't named, such as most elements' outer s, or in no orbital, as between the atoms. Most metals' empty p shells aren't projected on, so their neighbours' counts and shares take in part of that weight."], "values": {"filled_shells": {"Zr 4d": {"electrons_per_atom": 2.9, "centre_eV": -2.53, "lower_mark_eV": -6.1, "upper_mark_eV": -0.6}, "Ru 4d": {"electrons_per_atom": 7.4, "centre_eV": -2.49, "lower_mark_eV": -4.6, "upper_mark_eV": -0.9}, "Ga 4s": {"electrons_per_atom": 1.0, "centre_eV": -7.28, "lower_mark_eV": -9.6, "upper_mark_eV": -3.1}, "Ga 4p": {"electrons_per_atom": 2.2, "centre_eV": -3.49, "lower_mark_eV": -7.6, "upper_mark_eV": -0.9}}, "states_at_the_fermi_level_per_eV_per_atom": 0.55, "mean_states_per_eV_per_atom_in_ranges_from_the_fermi_level": {"−1.5 to 0 eV": 0.61, "−0.3 to 0 eV": 0.39, "0 to 0.3 eV": 0.74, "0 to 1.5 eV": 0.53}, "shares_at_the_fermi_level_percent": {"Ru 4d": 39, "Zr 4d": 34, "Ga 4p": 20, "Ga 4s": 2, "the rest": 5}, "states_at_the_fermi_level_per_eV_per_atom_of_its_element": {"Zr 4d": 0.75, "Ru 4d": 0.85, "Ga 4s": 0.026, "Ga 4p": 0.21}}, "structure": {"cell": {"a": 4.32, "b": 6.174, "c": 5.244, "beta": 109.56}, "sites": [["Zr", "2e", 0.0612, 0.25, 0.1551], ["Ru", "2e", 0.8555, 0.25, 0.6026], ["Ga", "4f", 0.4076, 0.0474, 0.7382]], "relaxed_in": "r²SCAN", "starting_structure": "a calculated one from the Alexandria database"}, "ground_state": {"method": "r²SCAN", "program": "our DFT code", "energy_above_hull_meV_per_atom": 65, "magnetic_order": "none"}, "notes_on_the_results": {"notes": ["Within 1.5 eV of the Fermi level the density of states, per eV and atom and averaged over about 0.1 eV, is highest (0.84) at −1.35 eV. Within 1.5 eV of the Fermi level it is lowest (0.28) at +0.70 eV."]}, "run_times": {"this_property": ["Our DFT code, r²SCAN single point with density of states (8 atoms, 378 k-points, 2,288-point k-mesh for the density of states): 25 s on 16 vCPUs (AMD EPYC)."]}}